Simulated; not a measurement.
{"formula": "CsNaTe", "space_group": "P4/nmm", "property": "self-trapping of a carrier as a small polaron", "of": {"carrier": "electron"}, "method": {"name": "r²SCAN+rVV10 supercell at one k-point, searched from several distortions in PBEsol, with the carrier's self-interaction avoided by taking its energy from an orbital of the distorted, neutral cell and its forces from a run with a twentieth of it", "program": "VASP 6.6.1, with our DFT code for the permittivities", "known_error": "In 34 cases in oxides and halides, of which only three were free holes, it agreed with measurement on whether a carrier traps itself."}, "notes": ["A starting distortion around a single atom was calculated for Cs and Na, and for no other element.", "The values leave out spin–orbit coupling.", "The remaining notes are on the crystal's structure and ground state.", "The gap in r²SCAN+rVV10 is typically 20 to 30% too narrow, by our tests.", "With spin–orbit coupling a gap in r²SCAN+rVV10 is usually too narrow, so it needn't be nearer the real one than the gap without."], "caution": "The crystal's structure or ground state is in some doubt; see the notes after the results.", "structure": {"origin_choice": 2, "cell": {"a": 5.278, "c": 8.508}, "sites": [["Cs", "2c", 0.25, 0.25, 0.3449], ["Na", "2a", 0.75, 0.25, 0], ["Te", "2c", 0.25, 0.25, 0.7998]], "relaxed_in": "r²SCAN+rVV10", "starting_structure": "a calculated one from the Materials Project"}, "values": {"trapping_energy_eV": 0.0}, "ground_state": {"method": "r²SCAN+rVV10", "program": "our DFT code", "energy_above_hull_meV_per_atom": 0, "magnetic_order": "none"}, "notes_on_the_results": {"notes": ["The supercell has 48 atoms, and its images lie 13.6 Å apart. In that cell, at one mean-value k-point, away from Γ, VASP relaxed two starting distortions with PBEsol, in which none bound the electron, and then the likeliest of them with r²SCAN+rVV10. In r²SCAN+rVV10, at that k-point, the undistorted cell's lowest empty orbital is 60% on Te, 27% on Cs and 13% on Na, counting only what lies within spheres about the atoms, which would miss much of it if it is s-like.", "No self-trapped electron was found. From the likeliest starting structure it spread too far to count as localised in both functionals, even when the forces that it exerts on the atoms were artificially increased. So the trapping energy is given as 0. A large polaron, wider than the cell, isn't ruled out.", "The remaining notes are on the crystal's structure and ground state.", "Learned potentials relaxed some other structures of this formula and put them higher, and DFT didn't calculate them, so one may still be lower."]}, "run_times": {"this_property": ["Our DFT code, r²SCAN single point, 2 runs (6 atoms): 7 s (36 k-points) and 8 s (150 k-points) on 4 vCPUs (AMD EPYC).", "Our DFT code, r²SCAN single point with band energies, 2 runs (6 atoms, 36 k-points): 8 s (bands at 12 k-points) and 12 s (bands at 46 k-points) on 4 vCPUs (AMD EPYC).", "Our DFT code, r²SCAN DFPT Γ-point phonons, permittivity and Born charges with their ground state (6 atoms, 64 k-points, further k-points of its own for the field's response): 15 s on 16 vCPUs (AMD EPYC)."]}}